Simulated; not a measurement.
{"formula": "Cs6OsP4", "space_group": "P6_3mc", "property": "electric field gradients and quadrupole couplings", "method": {"name": "r²SCAN+rVV10", "program": "dft", "known_error": "These runs use the DFT code's usual PAW data, as the ground state did."}, "notes": ["The gradients are for atoms at rest. Vzz is the tensor's principal value of largest size. A coupling is the size of eQVzz/h, for the isotope's tabulated quadrupole moment Q (Stone, IAEA, INDC(NDS)-0833, 2021). A site's number counts its element's sites in the structure's order.", "Spin–orbit coupling is left out, which can move the gradients at and beside Os. In our tests it moved some heavy elements' by next to nothing, and Bi's in Bi₂Se₃ by over half.", "We haven't compared a gradient at Os with measurement, so the known error doesn't cover it.", "The gradient at Os depends on how its open d shell is filled, which spin–orbit coupling, left out here, can change. In our tests on four salts of Fe with nearly degenerate d orbitals, the splittings were mostly 1.6 to 3 times too large.", "The remaining notes are on the crystal's structure and ground state.", "The magnetic orders were compared without spin–orbit coupling, which is strong on Os, and can change which is lowest.", "r²SCAN+rVV10 can give a metal moments that are too large, or that the real one lacks, and can choose the wrong order."], "caution": "Some of these results are doubtful; see the notes after them.", "structure": {"cell": {"a": 10.638, "c": 8.591}, "sites": [["Cs", "6c", 0.1441, 0.8559, 0], ["Cs", "6c", 0.4627, 0.5373, 0.3109], ["Os", "2b", "1/3", "2/3", 0.7087], ["P", "2b", "1/3", "2/3", 0.9713], ["P", "6c", 0.2173, 0.7827, 0.6266]], "relaxed_in": "r²SCAN+rVV10", "starting_structure": "a guess, made by putting other elements into another crystal's structure, and relaxing or resizing it with learned potentials"}, "values": {"sites": {"Cs1": {"Vzz_1e21_V_per_m2": 5.65, "asymmetry": 0.05, "isotope": "133Cs", "quadrupole_coupling_size_MHz": 0.468, "highest_NQR_line_MHz": 0.1}, "Cs2": {"Vzz_1e21_V_per_m2": -13.2, "asymmetry": 0.04, "isotope": "133Cs", "quadrupole_coupling_size_MHz": 1.09, "highest_NQR_line_MHz": 0.234}, "Os": {"Vzz_1e21_V_per_m2": -1.15, "asymmetry": 0.73, "isotope": "189Os", "quadrupole_coupling_size_MHz": 23.8, "highest_NQR_line_MHz": 12.9}, "P1": {"Vzz_1e21_V_per_m2": 0.75, "asymmetry": 0.15}, "P2": {"Vzz_1e21_V_per_m2": -0.97, "asymmetry": 0.86}}}, "ground_state": {"method": "r²SCAN+rVV10", "program": "dft", "energy_above_hull_meV_per_atom": 26, "magnetic_order": "antiferromagnetic"}, "notes_on_the_results": {"notes": ["By Löwdin's projections in the DFT code, Os's d orbitals hold 6.76 electrons, and dxy + dx²−y² − (dxz + dyz)/2 − dz² is −0.05, with z along the axis of Vzz. These counts move charge from anions to cations, so they compare only between sites with like neighbours, and to about 0.03 electron. A positive imbalance makes Vzz more positive, but uneven p orbitals, which aren't counted, often outweigh it.", "At Cs1, Cs2, P1 and P2, a coarser mesh of k-points may change the gradient by up to a quarter, or by 0.04 × 10²¹ V/m² where it is small.", "The gradients are those of the magnetic state, whose order, uneven filling of the orbitals or slight distortion can give a site a gradient or an asymmetry that the structure's symmetry forbids. Where it makes a site's atoms differ, the largest is given. Vzz runs from −1.15 to −0.39 at Os, from +0.71 to +0.75 at P1 and from −0.97 to +0.87 at P2. An NQR line leaves out the hyperfine field of that order, which would split it.", "Where the asymmetry is near 1, Vzz's sign and axis say little."]}, "run_times": {"this_property": ["r²SCAN+rVV10 single point with electric field gradients (44 atoms, 60 k-points, spin-polarised): 7.2 min on 16 vCPUs (Intel Xeon).", "r²SCAN+rVV10 single point with electric field gradients on a coarser k-mesh as a check (44 atoms, 36 k-points, spin-polarised): 7.1 min on 16 vCPUs (Intel Xeon).", "r²SCAN+rVV10 single point (44 atoms, 108 k-points, spin-polarised): 23 min on 16 vCPUs (Intel Xeon).", "Together these used 9.9 vCPU-hours."]}}